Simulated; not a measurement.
{"property": "binding energies and charge levels of a defect pair", "host": "rhombohedral LaAlO₃", "formula": "LaAlO3", "space_group": "R-3c", "defect": "Si on a site of Al next to an interstitial H", "symbol": "Si_Al–H_i", "method": "The defects' values and the gaps are calculated by DFT, and not measured. The main ones are the hybrid HSE06's, with PBE0's and r²SCAN's beside them where those were obtained. The program is the DFT code, a plane-wave PAW code, at 420 eV, with one mean-value k-point in each supercell. In every functional the cell is held at r²SCAN's lattice, and the host's sites and the distances between them are r²SCAN's. At each charge r²SCAN relaxed many starts in the small cell (sites, bonds made or broken, spins and random moves), and the best of those in the main cell. HSE06 then relaxed the best few at the charges that might be stable, with further starts where a carrier might settle on one atom. PBE0, whose gap is wider, relaxed HSE06's lowest states again. Charged cells have Kumagai and Oba's correction (Phys. Rev. B 89, 195205), by our own code, with the static permittivity. Band edges are the perfect crystal's in the same functional, a hybrid's from a coarse mesh plus r²SCAN's change to a fine one, and they aren't shifted to the measured gap. A hybrid's band edges have the atoms where its own relaxed perfect supercell has them. As a check of the size, r²SCAN's lowest structures were relaxed again in the large cell. There is no spin–orbit coupling, dispersion term or vibrational energy. Each run's spin is collinear and fixed. Open shells with no net spin were tried only on dangling bonds in a covalent crystal, or where some moments had turned over by themselves. Holes on separate anions were mostly tried only with parallel spins, so their net spin is undecided.", "known_error": "Against 60 measured levels of pairs, most of them in Si and none a deep one in an oxide, this method's HSE06 missed by 0.09 eV on average and by at most 0.42, so close levels or spins may be in the wrong order, and 14 of the 60 came out metastable or at or beyond a band's edge. Against 18 measured binding energies HSE06 missed by 0.21 eV on average and by at most 0.74, nearly always binding too strongly. Other functionals' values weren't checked against measurements. Levels in wide-gap oxides and nitrides are probably less sure, since they move with the share of exact exchange. The large cell moved about 95% of r²SCAN's levels and bindings by 0.09 eV or less, though it tends to move a layered host's further. Searching 61 defects again, with three times the random moves, found a lower state in HSE06 for 5 of them, by 0.2 to 0.5 eV, and at 7 of 183 stable charges.", "definitions": "The two parts are nearest neighbours of their kinds of site, and an interstitial lies beside its partner or on an atom beside it. A binding energy is the separate parts' energy less the pair's, so it's positive where they attract. At a fixed charge the parts share it in the cheapest way that their counted states allow, which may leave a hole (h⁺) or an electron (e⁻) to the crystal. At a given Fermi level each has its own stable charge, and electrons come and go at that level. A neutral defect is the lowest of its neutral state and its charged ones with their carriers given to the crystal, at the band's edge or self-trapped. Each charge has the lowest sites, shape and spin that were found for it, so a level may join states on unlike sites. Levels are thermodynamic. Stable charges, structures and unlabelled values are HSE06's. A level at or just beyond an edge is of a localised state, and may lie inside the real gap, above all where HSE06's is too narrow. Another functional's values are for the same charges, from its own valence band, and may lie outside its own gap. They're left out where no such state was obtained in it, or its lowest isn't counted. A state isn't counted if a carrier has over 30% of its weight spread on the far half of the atoms, so shallow, hydrogen-like levels are missing, and such a donor or acceptor shows as charged across the gap. Nor is one in which the host breaks down at an extreme charge, by joining its anions with more holes than the parts bring or by further atoms leaving their sites, though most that have a milder charge's shape do count, as do most pairs with v_O at +2. Such states weren't searched in full. Where a note says that a state is so much lower as another defect, with its parts further apart or in a distorted cell, that is before any charge correction. A state's energy is its cell's less the perfect cell's, with its electrons exchanged at the valence band's top and no reservoir for its atoms. Its nearest atoms are in Å from its middle. An atom's moment is the spin in its share of the cell, which can be a neighbour's dangling bond's. A small v is a vacancy.", "notes_with_values_in_HSE06_unless_they_name_another_method": ["Some of these results are doubtful; see the notes after them."], "band_gap_eV": {"HSE06": 5.46, "PBE0": 6.2, "r2SCAN": 4.4}, "binding_energies": {"at_fixed_charge": [{"reaction": "Si_Al(+1) + H_i(+1) → Si_Al–H_i(+2)", "binding_eV": {"HSE06": -0.25, "PBE0": -0.26, "r2SCAN": -0.28, "r2SCAN_in_the_large_cell": -0.28}}, {"reaction": "Si_Al(+1) + H_i(-1) → Si_Al–H_i(0)", "binding_eV": {"HSE06": 0.23, "PBE0": 0.24, "r2SCAN": 0.14, "r2SCAN_in_the_large_cell": 0.17}}], "by_fermi_level_in_HSE06": [{"fermi_level": "the valence band's top", "reaction": "Si_Al(+1) + H_i(+1) → Si_Al–H_i(+2)", "binding_eV": {"HSE06": -0.25}}, {"fermi_level": "mid-gap", "reaction": "Si_Al(+1) + H_i(+1) → Si_Al–H_i(+2)", "binding_eV": {"HSE06": -0.25}}, {"fermi_level": "the conduction band's bottom", "reaction": "Si_Al(+1) + H_i(-1) → Si_Al–H_i(0)", "binding_eV": {"HSE06": 0.23}}], "between_neutral_defects_in_HSE06": {"binding_eV": {"HSE06": 2.44}, "with_their_carriers_in_the_crystal": ["Si_Al(+1)"]}}, "stable_charges_in_HSE06": [2, 0], "charge_transition_levels": [{"transition": "(+2/0)", "above_valence_band_eV": {"HSE06": 4.06, "PBE0": 4.45, "r2SCAN": 3.23, "r2SCAN_in_the_large_cell": 3.22}, "below_conduction_band_in_HSE06_eV": 1.41}], "levels_of_metastable_charges_between": [{"transition": "(+2/+1)", "above_valence_band_eV": {"HSE06": 5.12, "r2SCAN": 4.11}, "below_conduction_band_in_HSE06_eV": 0.35}, {"transition": "(+1/0)", "above_valence_band_eV": {"HSE06": 2.99, "r2SCAN": 2.35}, "below_conduction_band_in_HSE06_eV": 2.47}], "parts_alone": {"Si_Al": {"stable_charges_in_HSE06": [1], "charge_transition_levels": []}, "H_i": {"stable_charges_in_HSE06": [1, -1], "charge_transition_levels": [{"transition": "(+1/-1)", "above_valence_band_eV": {"HSE06": 4.3, "PBE0": 4.69, "r2SCAN": 3.44, "r2SCAN_in_the_large_cell": 3.45}, "below_conduction_band_in_HSE06_eV": 1.16}], "levels_of_metastable_charges_between": [{"transition": "(+1/0)", "above_valence_band_eV": {"HSE06": 5.34, "r2SCAN": 4.36}, "below_conduction_band_in_HSE06_eV": 0.12}, {"transition": "(0/-1)", "above_valence_band_eV": {"HSE06": 3.26, "r2SCAN": 2.52}, "below_conduction_band_in_HSE06_eV": 2.21}]}}, "states": [{"method": "HSE06", "charge": 2, "stable_for_fermi_levels_eV": [0.0, 4.06], "net_spin_μB": 0, "structure": "One Si lies on a 6-fold site of Al, with 5 O at 1.68 to 1.79 Å and 1 H at 2.01 Å. One H lies between the sites, with 1 O at 0.97 Å. Those two atoms are 2.01 Å apart.", "energy_eV": {"HSE06": -117.674}, "of_which_Kumagai_Oba_correction_eV": 0.298, "nearest_atoms": ["Si 0.22 -0.92 -0.32", "H -0.22 0.92 0.32", "O 0.47 0.86 1.01", "O -0.92 0.25 -1.05", "O -0.04 -2.21 -1.37", "O 1.41 -1.66 0.72", "O 1.52 -0.16 -1.25", "O -1.06 -1.34 0.84", "O -1.16 2.95 0.79", "Al 0.21 2.48 2.03", "La 0.23 2.52 -1.41", "La -2.59 0.85 0.91", "O -1.09 1.52 3.05", "O 1.50 3.33 0.93", "La 0.20 -3.88 0.90", "La 2.94 -2.29 -1.33", "La 2.97 0.86 0.87", "La 0.22 -0.71 -3.56", "La -2.56 -2.29 -1.33", "La 0.18 -0.72 3.11", "O -2.66 2.40 -1.35", "O 1.59 1.83 3.14"]}, {"method": "HSE06", "charge": 1, "stable_for_fermi_levels_eV": null, "net_spin_μB": 1, "structure": "One Si lies on a 6-fold site of Al, with 6 O at 1.80 to 1.82 Å. One H lies between the sites, with 1 O at 1.38 Å. Those two atoms are 3.23 Å apart. Its largest moments, in μB, are 0.45 on H and 0.23 on O.", "energy_eV": {"HSE06": -112.558}, "of_which_Kumagai_Oba_correction_eV": 0.086}, {"method": "HSE06", "charge": 0, "stable_for_fermi_levels_eV": [4.06, 5.46], "net_spin_μB": 0, "structure": "One Si lies on a 6-fold site of Al, with 6 O at 1.71 to 1.84 Å. One H lies between the sites, with 1 Al at 1.80 Å, 2 O at 2.00 Å and 2 La at 2.10 Å. Those two atoms are 2.95 Å apart.", "energy_eV": {"HSE06": -109.563}, "of_which_Kumagai_Oba_correction_eV": 0, "nearest_atoms": ["Si 0.49 -1.35 -0.34", "H -0.49 1.35 0.34", "O 0.64 -0.20 0.92", "O 0.52 -2.68 -1.53", "Al 0.36 1.96 1.81", "O -0.75 -2.26 0.65", "O 1.88 -2.20 0.50", "O -0.89 -0.57 -1.27", "O 1.66 -0.40 -1.39", "O -0.91 3.20 0.95", "La 0.44 1.87 -1.47", "La -2.25 0.29 0.75", "O -2.08 1.92 -1.47", "O 1.78 2.44 0.70", "O -1.01 1.25 2.86", "Al -2.26 3.48 -0.31", "La 0.47 -4.39 0.76", "O -3.50 2.48 0.74", "La 3.15 -2.81 -1.48", "La 3.07 0.29 0.76", "La -2.25 -2.80 -1.44", "La 0.44 -1.25 -3.64", "La 0.44 -1.25 2.98", "O 1.66 1.04 3.00", "Al -2.24 0.32 -2.51"], "next_state_found": {"method": "HSE06", "higher_by_eV": {"HSE06": 0.13}, "net_spin_μB": 0, "structure": "One Si lies on a 6-fold site of Al, with 6 O at 1.81 Å. One H lies between the sites, with 2 La at 1.94 Å and 4 O at 2.07 to 2.17 Å. Those two atoms are 4.71 Å apart."}}], "search": {"charges_tried": [-2, -1, 0, 1, 2], "r2SCAN_relaxations_in_the_small_cell": 254, "r2SCAN_relaxations_in_the_main_cell": 20, "HSE06_relaxations": 6}, "host_crystal": {"lattice": "relaxed in r²SCAN", "primitive_cell_Å": ["-2.6840 1.5496 4.3700", "-2.6840 -1.5496 -4.3700", "0.0000 -3.0992 4.3700"], "atoms_Å": ["La -2.6840 -1.5496 -1.0925", "La -2.6840 -1.5496 5.4625", "Al 0.0000 0.0000 0.0000", "Al -2.6840 -1.5496 2.1850", "O -2.8458 0.0000 3.2775", "O -2.5221 -3.0992 1.0925", "O -3.9450 -2.4646 3.2775", "O -1.4229 -0.6346 1.0925", "O -1.2610 -2.1842 3.2775", "O -4.1069 -0.9150 1.0925"], "static_permittivity_in_r2SCAN_xx_yy_zz": [25.7, 25.7, 28.8], "supercells": {"small": {"atoms": 80, "nearest_image_Å": 10.7}, "main": {"atoms": 160, "nearest_image_Å": 13.1, "matrix": [[-1, 1, -1], [-1, 1, 3], [3, 1, -1]], "k_point": [0.23, -0.23, -0.25]}, "large": {"atoms": 330, "nearest_image_Å": 16.1}}}, "notes_on_the_results": {"notes_with_values_in_HSE06_unless_they_name_another_method": ["Si_Al–H_i(+2) was, in r²SCAN, 0.15 eV lower with its parts further apart, which isn't counted."]}, "run_times": ["search of many r²SCAN relaxations, four at a time, in the small cell, 9 runs (80 to 81 atoms): 585 to 1,392 s each on 16 vCPUs (AMD EPYC, Intel Xeon).", "r²SCAN relaxation, in the main cell, 21 runs: 46 to 356 s each on 8 vCPUs (AMD EPYC, Intel Xeon).", "HSE06 band edges, in the primitive cell (10 atoms): 12 s on 32 vCPUs (AMD EPYC).", "r²SCAN band edges, in the primitive cell, 2 runs (10 atoms): 6 to 11 s each on 32 vCPUs (AMD EPYC).", "HSE06 relaxation, in the main cell, 7 runs: 6 to 15 s each on one H100.", "r²SCAN relaxation, in the large cell, 3 runs: 5 to 8 s each on one H100.", "PBE0 relaxation, in the main cell, 3 runs: 6 to 9 s each on one H100.", "PBE0 band edges, in the primitive cell (10 atoms): 12 s on 32 vCPUs (AMD EPYC).", "HSE06 band edges, in the primitive cell (10 atoms): 35 s on 16 vCPUs (Intel Xeon).", "PBE0 band edges, in the primitive cell (10 atoms): 26 s on 16 vCPUs (Intel Xeon)."]}